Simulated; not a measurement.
{"formula": "Mn3V(PO4)6", "space_group": "R3", "property": "electric field gradients and quadrupole couplings", "method": {"name": "r²SCAN+U (U = 1.7 eV on Mn and 1 eV on V)", "program": "dft", "known_error": "These runs use the DFT code's usual PAW data, as the ground state did."}, "notes": ["The gradients are for atoms at rest. Vzz is the tensor's principal value of largest size. A coupling is the size of eQVzz/h, for the isotope's tabulated quadrupole moment Q (Stone, IAEA, INDC(NDS)-0833, 2021). A site's number counts its element's sites in the structure's order.", "The gradients are those of the magnetic state, whose order, uneven filling of the orbitals or slight distortion can give a site a gradient or an asymmetry that the structure's symmetry forbids. Where it makes a site's atoms differ, the largest is given. An NQR line leaves out the hyperfine field of that order, which would split it.", "The remaining notes are on the crystal's structure and ground state.", "r²SCAN+U can choose the wrong magnetic order, or give one to a crystal that really has none."], "caution": "Some of these results are doubtful; see the notes after them.", "structure": {"cell": {"a": 8.129, "c": 21.411}, "sites": [["Mn", "3a", 0, 0, 0], ["Mn", "3a", 0, 0, 0.2139], ["Mn", "3a", 0, 0, 0.5069], ["V", "3a", 0, 0, 0.7212], ["P", "9b", 0.0015, 0.2858, 0.6087], ["P", "9b", 0.0026, 0.7211, 0.1108], ["O", "9b", 0.0065, 0.8135, 0.0487], ["O", "9b", 0.0284, 0.1959, 0.9474], ["O", "9b", 0.0822, 0.2172, 0.5562], ["O", "9b", 0.0884, 0.2207, 0.2639], ["O", "9b", 0.1478, 0.4798, 0.3366], ["O", "9b", 0.1599, 0.6857, 0.437], ["O", "9b", 0.1985, 0.7473, 0.8304], ["O", "9b", 0.2016, 0.7549, 0.1229]], "relaxed_in": "r²SCAN+U (U = 1.7 eV on Mn and 1 eV on V)", "starting_structure": "a calculated one from the Alexandria database"}, "values": {"sites": {"Mn1": {"Vzz_1e21_V_per_m2": -0.04}, "Mn2": {"Vzz_1e21_V_per_m2": -0.06, "asymmetry": 0.0, "isotope": "55Mn", "quadrupole_coupling_size_MHz": 0.473, "highest_NQR_line_MHz": 0.142}, "Mn3": {"Vzz_1e21_V_per_m2": 0.16, "asymmetry": 0.0, "isotope": "55Mn", "quadrupole_coupling_size_MHz": 1.27, "highest_NQR_line_MHz": 0.38}, "V": {"Vzz_1e21_V_per_m2": -0.15, "asymmetry": 0.0, "Vzz_axis": "along c", "isotope": "51V", "quadrupole_coupling_size_MHz": 0.193, "highest_NQR_line_MHz": 0.041}, "P1": {"Vzz_1e21_V_per_m2": 1.63, "asymmetry": 0.23}, "P2": {"Vzz_1e21_V_per_m2": -1.6, "asymmetry": 0.97}, "O1": {"Vzz_1e21_V_per_m2": 11.1, "asymmetry": 0.18, "isotope": "17O", "quadrupole_coupling_size_MHz": 6.87, "highest_NQR_line_MHz": 2.05}, "O2": {"Vzz_1e21_V_per_m2": 10.5, "asymmetry": 0.37, "isotope": "17O", "quadrupole_coupling_size_MHz": 6.51, "highest_NQR_line_MHz": 1.9}, "O3": {"Vzz_1e21_V_per_m2": 10.4, "asymmetry": 0.42, "isotope": "17O", "quadrupole_coupling_size_MHz": 6.47, "highest_NQR_line_MHz": 1.88}, "O4": {"Vzz_1e21_V_per_m2": 10.6, "asymmetry": 0.29, "isotope": "17O", "quadrupole_coupling_size_MHz": 6.55, "highest_NQR_line_MHz": 1.94}, "O5": {"Vzz_1e21_V_per_m2": 9.49, "asymmetry": 0.2, "isotope": "17O", "quadrupole_coupling_size_MHz": 5.87, "highest_NQR_line_MHz": 1.75}, "O6": {"Vzz_1e21_V_per_m2": 9.02, "asymmetry": 0.21, "isotope": "17O", "quadrupole_coupling_size_MHz": 5.59, "highest_NQR_line_MHz": 1.66}, "O7": {"Vzz_1e21_V_per_m2": 10.3, "asymmetry": 0.3, "isotope": "17O", "quadrupole_coupling_size_MHz": 6.39, "highest_NQR_line_MHz": 1.89}, "O8": {"Vzz_1e21_V_per_m2": 10.5, "asymmetry": 0.37, "isotope": "17O", "quadrupole_coupling_size_MHz": 6.5, "highest_NQR_line_MHz": 1.9}}}, "ground_state": {"method": "r²SCAN+U", "program": "dft", "energy_above_hull_meV_per_atom": 56, "magnetic_order": "ferrimagnetic", "kind_of_order_is_decided_in_this_method": false}, "notes_on_the_results": {"notes": ["By Löwdin's projections in the DFT code, V's d orbitals hold 3.04 electrons, and dxy + dx²−y² − (dxz + dyz)/2 − dz² is +0.01, with z along the axis of Vzz. These counts move charge from anions to cations, so they compare only between sites with like neighbours, and to about 0.03 electron. A positive imbalance makes Vzz more positive, but uneven p orbitals, which aren't counted, often outweigh it.", "At Mn1, Mn2, Mn3, P1, P2, O1, O2, O3, O4, O5, O6, O7 and O8, a coarser mesh of k-points may change the gradient by up to a quarter, or by 0.04 × 10²¹ V/m² where it is small.", "At Mn1 the asymmetry comes out as 0.00, and 55Mn's coupling and highest NQR line as 0.293 and 0.088 MHz. Only Vzz is given as a value, and it shows only that the gradient is near zero, since in a metal so small a one may be mostly the k-mesh's noise.", "Where the asymmetry is near 1, Vzz's sign and axis say little.", "The remaining notes are on the crystal's structure and ground state.", "The magnetic order is undecided, since the lowest states are too close to rank with confidence.", "The electrons with a U may settle in several states, and this is the lowest that a search found in this cell.", "The ground state's Fermi level lies less than 0.1 eV below a gap of about 1.8 eV, with 1 hole between them for every 34 atoms. A functional without exact exchange, or a high symmetry, can spread out a carrier that the real crystal traps.", "The crystal comes out as a metal with its U, which suits insulators: a U favours moments, and an order of charges or orbitals that would open a gap can be missed."]}, "run_times": {"this_property": ["r²SCAN+U single point with electric field gradients (34 atoms, 294 k-points, spin-polarised): 6.0 min on 16 vCPUs (Intel Xeon).", "r²SCAN+U single point with electric field gradients on a coarser k-mesh as a check (34 atoms, 5×5×5 k-mesh, spin-polarised): 6.3 min on 16 vCPUs (Intel Xeon).", "r²SCAN+U single point (34 atoms, 6×6×6 k-mesh, spin-polarised): 6.2 min on 16 vCPUs (AMD EPYC).", "Together these used 5.0 vCPU-hours."]}}